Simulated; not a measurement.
{"material": "amorphous SiO₂/largely crystalline HfO₂ with an oxide layer of 75% Al and 25% Ag", "family": "dipole layers between amorphous silica and largely crystalline hafnia", "design": {"dopant": "Al", "codopant": "Ag", "share": 25}, "added_cations_1e14_per_cm2": {"Ag": 1.81, "Al": 5.44}, "method": "Learned potentials made this structure. NEP89 quenched the two films, and PET-MAD relaxed them, and then, with every mass set to 25 u, melted the middle of the stack at 5000 K, held it at 3200 K for 4.5 ps, cooled it to 1400 K in 9 ps and then to 100 K, and relaxed it. r²SCAN at 500 eV (PAW, Γ point, dipole correction) then relaxed it for up to 12 steps, towards 0.12 eV/Å. Atoms tagged 0 stayed where the potentials put them, and those tagged 2 moved as one body. The undoped stacks' and crystalline oxides' values were calculated beforehand in the DFT code, with the same PAW files. A threshold shift is the vacuum step of a blank, which is the same stack with a layer of HfO₂, less this stack's.", "check_against_measurements": "This method missed its check: for six elements, differences between mean shifts were 0.32 V off, where 0.25 was allowed and predicting no change gives 0.44. That supports a large change's direction, and not its size. The other quantities are unchecked. No measured shift was compared for Ag. Measured with Al alone, in other stacks: +40 mV for each 10¹⁴/cm² (Suarez-Segovia et al., IEEE Electron Device Letters), and +0.12 V for 0.56 nm of its oxide (Zheng et al., IEEE Transactions on Electron Devices, 2022).", "limits": "There is no silicon channel, gate metal or fixed charge, and the layer was put at the interface by hand. The potentials have no explicit long-range electrostatics. PET-MAD's energies favour large dipoles more than r²SCAN's do, so it probably exaggerates differences between layers. The slab's free faces can set its gap. The melt's height is fixed by an assumed volume for each oxide, which the added thickness mostly repeats.", "note": "This is one small glass. Its step scatters from glass to glass by 0.6 to 1.2 V, depending on the layer, so only the mean of many is a prediction. A state's shares are as the DFT code divides it among the atoms, and another division would give other shares.", "zero_of_the_shifts": "The blank only adds HfO₂ to HfO₂, which should shift nothing, yet its vacuum step lies 0.26 ± 0.05 V from that of the stack with no layer, for an unknown cause. So the zero of these shifts is unsure by about that much, and those from the blank were mostly more negative than the measured ones.", "threshold_shift_of_all_cells_V": {"mean": -0.353, "standard_error": 0.078, "cells": 125, "mean_from_the_stack_with_no_layer": -0.095}, "r2SCAN": {"vacuum_step_hafnia_less_silica_eV": -1.935, "slab_gap_eV": 3.731, "highest_filled_state_shares": {"Si": 0.01, "O": 0.42, "Hf": 0.02, "Al": 0.01, "Ag": 0.55}, "lowest_empty_state_shares": {"Si": 0.0, "O": 0.4, "Hf": 0.59, "Al": 0.0, "Ag": 0.0}, "threshold_shift_V": 0.082, "largest_force_left_eV_per_angstrom": 0.341, "dopants": {"Ag": {"effective_coordination_number": 3.76, "oxygen_bond_angstrom": 2.483, "share_of_its_oxygens_on_Si": 0.71, "share_of_its_oxygens_on_Hf": 0.43}, "Al": {"effective_coordination_number": 4.15, "oxygen_bond_angstrom": 1.799, "share_of_its_oxygens_on_Si": 0.39, "share_of_its_oxygens_on_Hf": 0.61}}, "Si_O_Si_bridges": 41, "oxygens_on_one_Si": 14, "O_O_bonds": 0}, "structure_from_the_learned_potentials": {"cell_angstrom": [10.5, 10.5, 28.0], "elements": "Si Si Si O O O O O Si O O O O O O O O O Si O Si O O O Si O O O O O Si O Si O O Si Si O Si Si Si O O O Si O O O Si O O Si O Si Si O O O O O O O O Si O O O Si Si O Si Si Hf O O Hf Hf O Hf O O O O O O Hf O Hf O Hf Hf O O Hf Hf O O O O Hf O O Hf O O O O Hf Hf Hf O Hf O O O O O Hf O O O O O Hf O Hf Hf O Hf O O O Hf O Hf O O O O O Hf O O O O Al Al O O O Al O O Al O O Al O Ag Al O Ag", "tags": "101000110010010110110100101010110101100011110110011011010001100101011000122122212221121222221212122211121121112211112121112121221111222221211121111111111111111111", "positions_angstrom": [[4.492, 8.29, 11.463], [5.356, 6.507, 5.751], [5.512, 1.67, 9.102], [4.18, 5.397, 5.59], [1.628, 4.806, 5.519], [1.114, 8.47, 7.685], [4.64, 2.515, 10.15], [4.815, 3.652, 12.472], [8.049, 5.33, 5.963], [6.78, 2.412, 8.416], [10.364, 4.203, 11.312], [6.089, 2.103, 5.899], [2.906, 4.525, 7.814], [1.191, 2.175, 13.305], [0.042, 10.028, 5.887], [7.851, 3.465, 11.461], [5.006, 7.394, 12.698], [6.75, 5.894, 5.158], [3.051, 5.582, 9.039], [4.864, 9.858, 11.815], [1.043, 8.726, 6.093], [5.157, 8.001, 9.893], [2.514, 9.02, 5.534], [9.442, 9.755, 8.219], [0.311, 2.026, 9.275], [4.476, 9.098, 7.437], [2.868, 8.192, 11.398], [7.927, 3.803, 6.472], [1.196, 9.958, 12.6], [8.487, 1.21, 6.668], [9.024, 3.812, 10.44], [0.8, 1.204, 10.531], [0.017, 8.71, 8.843], [2.52, 3.68, 11.44], [3.513, 2.834, 5.878], [1.299, 4.254, 10.572], [1.224, 3.034, 14.631], [0.571, 7.324, 5.433], [4.574, 1.642, 6.251], [4.758, 7.742, 8.271], [7.948, 2.374, 12.667], [9.27, 2.512, 9.521], [6.217, 0.477, 9.96], [7.467, 9.622, 12.05], [0.358, 5.767, 5.872], [1.173, 3.377, 9.219], [0.769, 9.124, 10.162], [5.62, 6.753, 7.334], [9.351, 6.058, 8.398], [1.706, 5.702, 9.959], [8.709, 5.086, 9.508], [4.083, 9.208, 5.857], [4.228, 5.06, 10.063], [10.173, 7.484, 13.633], [9.804, 0.37, 7.091], [9.618, 7.409, 9.228], [4.896, 7.964, 5.132], [0.142, 5.61, 7.492], [4.504, 1.344, 7.855], [9.197, 1.22, 12.491], [0.319, 7.499, 12.11], [0.369, 1.413, 7.795], [4.37, 0.25, 5.433], [4.105, 3.743, 11.047], [9.456, 5.36, 5.136], [9.05, 6.316, 13.81], [3.315, 7.041, 8.438], [1.345, 8.688, 11.609], [6.265, 0.118, 11.551], [8.207, 6.273, 7.284], [3.06, 4.377, 6.191], [7.349, 2.369, 6.88], [6.542, 7.612, 17.393], [9.906, 5.164, 22.812], [6.41, 7.971, 22.867], [4.449, 10.323, 18.818], [1.16, 9.122, 22.436], [9.908, 10.414, 22.813], [8.157, 3.871, 22.441], [5.862, 2.709, 15.518], [1.158, 7.652, 21.046], [1.156, 5.128, 20.854], [2.907, 5.164, 22.807], [9.911, 4.015, 18.66], [8.005, 8.978, 18.2], [2.908, 1.288, 21.337], [6.357, 0.813, 19.189], [8.16, 9.121, 22.44], [6.405, 2.721, 22.868], [6.407, 1.285, 21.343], [1.158, 3.872, 22.435], [8.156, 2.4, 21.054], [4.559, 1.007, 17.214], [2.909, 6.538, 21.337], [8.271, 4.949, 18.561], [4.666, 10.377, 20.855], [4.867, 6.283, 17.255], [2.909, 7.974, 22.863], [4.663, 5.128, 20.856], [4.658, 3.872, 22.438], [6.578, 3.805, 18.844], [3.01, 6.139, 19.186], [1.092, 10.252, 18.651], [8.159, 7.651, 21.051], [6.513, 7.33, 15.412], [2.854, 1.088, 19.213], [8.157, 5.125, 20.857], [3.24, 7.533, 17.371], [7.753, 5.6, 15.093], [4.613, 3.794, 14.404], [4.661, 7.652, 21.049], [9.906, 1.286, 21.34], [0.303, 8.707, 17.742], [9.841, 0.674, 19.193], [0.94, 7.344, 14.619], [7.992, 4.138, 16.555], [8.157, 10.376, 20.858], [6.098, 2.335, 17.446], [6.407, 5.162, 22.814], [8.144, 0.63, 14.809], [3.535, 5.542, 14.582], [1.889, 3.46, 18.286], [1.156, 10.377, 20.853], [8.717, 2.24, 15.716], [9.911, 7.974, 22.864], [2.795, 2.135, 17.215], [4.662, 9.122, 22.438], [1.156, 2.401, 21.046], [1.093, 5.126, 18.674], [3.635, 7.892, 15.475], [6.602, 1.442, 12.476], [9.836, 6.528, 19.185], [6.409, 6.536, 21.341], [4.659, 2.402, 21.048], [9.907, 6.537, 21.339], [6.408, 10.412, 22.816], [2.909, 10.414, 22.806], [7.961, 1.438, 17.418], [2.906, 2.724, 22.861], [4.367, 3.513, 17.663], [4.85, 5.03, 18.796], [2.815, 9.012, 18.73], [9.908, 2.724, 22.865], [1.76, 6.117, 16.925], [6.542, 6.398, 19.14], [8.126, 0.224, 18.826], [0.538, 1.047, 12.217], [5.982, 5.27, 14.323], [2.8, 2.862, 15.257], [5.085, 8.827, 17.712], [8.491, 10.206, 13.409], [8.169, 3.282, 13.994], [1.677, 0.51, 16.912], [9.39, 7.825, 18.039], [9.455, 8.892, 13.893], [0.952, 4.6, 14.526], [4.844, 6.896, 14.426], [0.17, 2.421, 15.718], [1.626, 9.569, 15.16], [1.873, 5.946, 15.114], [8.431, 6.592, 17.059], [8.212, 7.758, 11.097]]}, "structure_after_r2SCAN": {"cell_angstrom": [10.5, 10.5, 28.0], "elements": "Si Si Si O O O O O Si O O O O O O O O O Si O Si O O O Si O O O O O Si O Si O O Si Si O Si Si Si O O O Si O O O Si O O Si O Si Si O O O O O O O O Si O O O Si Si O Si Si Hf O O Hf Hf O Hf O O O O O O Hf O Hf O Hf Hf O O Hf Hf O O O O Hf O O Hf O O O O Hf Hf Hf O Hf O O O O O Hf O O O O O Hf O Hf Hf O Hf O O O Hf O Hf O O O O O Hf O O O O Al Al O O O Al O O Al O O Al O Ag Al O Ag", "tags": "101000110010010110110100101010110101100011110110011011010001100101011000122122212221121222221212122211121121112211112121112121221111222221211121111111111111111111", "positions_angstrom": [[4.567, 8.254, 11.397], [5.356, 6.507, 5.751], [5.508, 1.667, 9.093], [4.18, 5.397, 5.59], [1.628, 4.806, 5.519], [1.114, 8.47, 7.685], [4.609, 2.488, 10.132], [4.771, 3.526, 12.468], [8.049, 5.33, 5.963], [6.78, 2.412, 8.416], [10.346, 4.195, 11.303], [6.089, 2.103, 5.899], [2.906, 4.525, 7.814], [1.041, 2.002, 13.299], [0.042, 10.028, 5.887], [7.833, 3.423, 11.411], [5.194, 7.275, 12.537], [6.75, 5.894, 5.158], [3.06, 5.576, 9.041], [4.904, 9.802, 11.827], [1.043, 8.726, 6.093], [5.213, 7.991, 9.859], [2.514, 9.02, 5.534], [9.442, 9.755, 8.219], [0.35, 2.026, 9.26], [4.476, 9.098, 7.437], [2.957, 8.112, 11.382], [7.927, 3.803, 6.472], [1.241, 9.855, 12.541], [8.487, 1.21, 6.668], [9.028, 3.785, 10.409], [0.956, 1.188, 10.451], [0.017, 8.71, 8.843], [2.49, 3.644, 11.423], [3.513, 2.834, 5.878], [1.283, 4.268, 10.566], [1.316, 3.013, 14.467], [0.571, 7.324, 5.433], [4.574, 1.642, 6.251], [4.758, 7.742, 8.271], [8.034, 2.273, 12.547], [9.301, 2.445, 9.558], [6.191, 0.449, 9.929], [7.491, 9.507, 11.92], [0.358, 5.767, 5.872], [1.132, 3.418, 9.201], [0.835, 9.111, 10.134], [5.62, 6.753, 7.334], [9.351, 6.058, 8.398], [1.722, 5.707, 9.967], [8.703, 5.044, 9.474], [4.083, 9.208, 5.857], [4.224, 5.04, 10.084], [10.237, 7.318, 13.446], [9.804, 0.37, 7.091], [9.637, 7.402, 9.223], [4.896, 7.964, 5.132], [0.142, 5.61, 7.492], [4.504, 1.344, 7.855], [9.226, 1.097, 12.234], [0.493, 7.336, 12.0], [0.369, 1.413, 7.795], [4.37, 0.25, 5.433], [4.077, 3.701, 11.042], [9.456, 5.36, 5.136], [9.098, 6.134, 13.539], [3.315, 7.041, 8.438], [1.422, 8.59, 11.534], [6.31, 0.042, 11.497], [8.207, 6.273, 7.284], [3.06, 4.377, 6.191], [7.349, 2.369, 6.88], [6.594, 7.482, 17.175], [9.96, 5.037, 22.5], [6.463, 7.844, 22.556], [4.529, 10.251, 18.511], [1.213, 8.995, 22.124], [9.962, 10.286, 22.501], [8.21, 3.744, 22.129], [6.189, 2.354, 15.13], [1.212, 7.525, 20.734], [1.21, 5.0, 20.542], [2.96, 5.037, 22.496], [10.054, 3.898, 18.321], [8.114, 8.825, 17.926], [2.962, 1.161, 21.026], [6.434, 0.677, 18.879], [8.213, 8.994, 22.129], [6.458, 2.594, 22.556], [6.46, 1.158, 21.031], [1.211, 3.745, 22.124], [8.209, 2.273, 20.742], [4.591, 1.032, 16.977], [2.962, 6.411, 21.026], [8.308, 4.792, 18.329], [4.72, 10.25, 20.543], [4.868, 6.234, 17.038], [2.962, 7.847, 22.551], [4.717, 5.001, 20.544], [4.712, 3.744, 22.126], [6.509, 3.672, 18.574], [3.032, 6.189, 18.921], [1.162, 10.156, 18.339], [8.212, 7.524, 20.74], [6.57, 7.162, 15.201], [2.902, 1.029, 18.92], [8.21, 4.997, 20.546], [3.256, 7.473, 17.124], [7.87, 5.405, 14.894], [4.76, 3.604, 14.412], [4.714, 7.525, 20.738], [9.959, 1.158, 21.029], [0.421, 8.567, 17.455], [9.908, 0.552, 18.903], [0.922, 7.223, 14.535], [7.997, 3.942, 16.396], [8.211, 10.248, 20.546], [6.252, 2.236, 17.093], [6.461, 5.035, 22.503], [8.586, 0.481, 14.658], [3.69, 5.431, 14.437], [2.629, 3.645, 18.345], [1.21, 10.25, 20.542], [8.96, 2.121, 15.561], [9.964, 7.846, 22.552], [2.902, 2.141, 17.017], [4.715, 8.995, 22.127], [1.209, 2.274, 20.735], [1.209, 5.007, 18.408], [3.66, 7.791, 15.218], [6.684, 1.342, 12.447], [9.928, 6.392, 18.887], [6.463, 6.408, 21.03], [4.712, 2.275, 20.737], [9.961, 6.409, 21.028], [6.462, 10.285, 22.505], [2.963, 10.287, 22.495], [8.082, 1.305, 17.186], [2.959, 2.597, 22.55], [4.605, 3.587, 16.782], [4.72, 4.816, 18.409], [2.897, 8.982, 18.442], [9.962, 2.596, 22.553], [1.855, 5.942, 16.672], [6.595, 6.235, 18.841], [8.196, 0.067, 18.553], [0.568, 0.926, 12.087], [6.131, 5.077, 14.138], [2.875, 2.739, 15.018], [5.179, 8.77, 17.415], [8.602, 10.084, 13.185], [8.418, 3.165, 13.864], [1.737, 0.539, 16.662], [9.494, 7.675, 17.716], [9.416, 8.667, 13.644], [1.137, 4.557, 14.178], [4.955, 6.741, 14.264], [0.376, 2.649, 15.77], [1.868, 9.5, 14.871], [2.015, 5.885, 14.854], [8.501, 6.419, 16.802], [7.57, 7.122, 11.748]]}, "run_times": ["melt and quench of 2 cells with the learned potential PET-MAD, 64 runs (162 atoms): 2,179 to 6,500 s each on 4 vCPUs (AMD EPYC, Intel Xeon).", "r²SCAN relaxation, 127 runs (162 atoms): 92 to 948 s each on 16 vCPUs (AMD EPYC, Intel Xeon).", "HSE06 single point, 4 runs (162 atoms): 328 to 1,134 s each on 16 vCPUs (AMD EPYC, Intel Xeon)."]}